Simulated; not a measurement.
{"formula": "BaV2O6·H2O", "space_group": "P2_12_12_1", "property": "the gap and the moments in a hybrid functional", "method": {"name": "a hybrid functional, starting from the crystal as relaxed in r²SCAN", "program": "dft", "settings": {"hybrid": "B3LYP"}, "run_in": "B3LYP", "as_run": ["The DFT code calculated the crystal as relaxed in r²SCAN, with no atom moved, in B3LYP, which has 20% exact exchange at every range, with parameters fitted to molecules."], "in_general": "Bands and any moments are made self-consistent in the hybrid from the ground state's magnetic order, with atoms held and without spin–orbit coupling. The less a crystal screens, the more exact exchange it needs. In our tests against 125 nonmagnetic solids' measured gaps, HSE06 was mostly nearer where PBE0 gave under 5 eV, which averaged 0.5 too wide. PBE0 was nearer above. Beyond 6.5 eV both fell short. The DFT code gives the levels and the moments, and our own scripts find the band edges among them."}, "notes": ["The DFT code calculated the crystal as relaxed in r²SCAN, with no atom moved, in B3LYP, which has 20% exact exchange at every range, with parameters fitted to molecules."], "structure": {"cell": {"a": 7.39, "b": 8.996, "c": 9.797}, "sites": [["Ba", "4a", 0.237, 0.1051, 0.4737], ["V", "4a", 0.0308, 0.7708, 0.6769], ["V", "4a", 0.2215, 0.4971, 0.4918], ["O", "4a", 0.0075, 0.2373, 0.6607], ["O", "4a", 0.0558, 0.5956, 0.5911], ["O", "4a", 0.1023, 0.3818, 0.3954], ["O", "4a", 0.1051, 0.8598, 0.3353], ["O", "4a", 0.1419, 0.6041, 0.0848], ["O", "4a", 0.1573, 0.3734, 0.8896], ["O", "4a", 0.2139, 0.8733, 0.6705], ["H", "4a", 0.0156, 0.8719, 0.2628], ["H", "4a", 0.152, 0.7599, 0.3258]], "relaxed_in": "r²SCAN", "starting_structure": "one from the Crystallography Open Database (Avtamonova et al., Izvestiya Akademii Nauk SSSR, Neorganicheskie Materialy, 1988), to which we added H by geometry"}, "values": {"band_gap_by_B3LYP_in_eV": 5.01}, "notes_on_the_results": {"notes": ["Band gap (B3LYP): 5.01 eV, indirect, from Γ to the zone-boundary point k = (0.5, 0.5, 0). The least direct gap is 5.05 eV, at Γ. r²SCAN's own gap is 3.53 eV, and its least direct gap is 3.57 eV. Here k is in the reciprocal axes of the conventional cell."]}, "run_times": {"this_calculation": ["B3LYP single point with band energies (48 atoms, 12 k-points, bands at 7 k-points): 3.3 min on 32 vCPUs (Intel Xeon)."]}}